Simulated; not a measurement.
{"formula": "BN", "space_group": "F-43m", "property": "a calculation that gave no result", "of": {"calculation": "a search for hops in a learned potential", "settings": {"ion": "N", "by": "interstitial"}}, "method": {"name": "a search for hops in a learned potential, for the crystal as relaxed in r²SCAN", "program": "UPET 0.3.1, and the DFT code"}, "notes": ["The remaining notes are on the crystal's structure and ground state.", "The measured crystal that matches it was made under high pressure, and may be only metastable at normal pressure.", "A real form can lie above another if it is made at high pressure or temperature. DFT can also misrank two forms, as r²SCAN puts rutile above anatase, and hcp Co above bcc.", "The gap in r²SCAN is typically 20 to 30% too narrow, by our tests."], "structure": {"cell": {"a": 3.61}, "sites": [["B", "4a", 0, 0, 0], ["N", "4c", 0.25, 0.25, 0.25]], "relaxed_in": "r²SCAN", "starting_structure": "a measured one from the Crystallography Open Database"}, "ground_state": {"method": "r²SCAN", "program": "dft", "energy_above_hull_meV_per_atom": 59, "magnetic_order": "none"}, "notes_on_the_results": {"notes": ["No barrier is given for interstitial N, since the search in the learned potential failed to reach the saddle of a hop that may decide the barrier, and a second search, in PET-OMat, gave no sound path either. So DFT had no sound path to calculate. The search ran in the learned potential PET-MAD, in a supercell of 54 atoms that repeats every 7.7 Å, with the crystal's lattice held. The interstitial and its saddles were then relaxed again in a cell of 324 atoms (13.3 Å), whose energies are given. The potential has no notion of charge. The interstitial is at (0.25, 0.25, 0.42), with 2 B at 1.44 Å and 1 N at 1.24 Å. Energies are counted from the interstitial's lowest form. The lowest hops are one of 2.63 Å, with its saddle at 2.19 eV; one of 0.62 Å along ⟨100⟩, at 2.23 eV; one of 2.16 Å, at 2.27 eV; another of 2.16 Å, at 2.31 eV; another of 2.16 Å, at 2.32 eV. Of 22 candidate hops, 5 were followed to a saddle. As the potential relaxes them, without DFT, the hops that it followed to a saddle cross the crystal along ⟨110⟩ at 2.19 eV, which is at best an upper limit. That figure doesn't count as a value. Halfway along, and roughly relaxed by the potential in the smaller cell, one hop whose saddle wasn't reached lies at 0.04 eV. The search broke down there, so that is no result. Every barrier, place, length and energy here, but the perfect crystal's, comes from structures that the learned potential relaxed and DFT didn't. Fixed settings of the search for hops, unless a run says otherwise: BFGS relaxes the defect's forms to 0.015 eV/Å or for 150 steps, whichever comes first. A band starts with 5 to 9 images between its ends, and has springs of 1 eV/Å² and the improved tangent. FIRE moves it to 0.3 eV/Å or for 25 steps, and then, with its top image climbing and looser limits for the others, to 0.04 eV/Å or for 80 steps. A band that passes a resting place is split there. A top image that hasn't settled is then moved on its own, by BFGS. A hop is given up if its ends relax to other places, if over 0.12 eV/Å is left on its top image, or if an atom jumps over 2.2 Å between images. In a larger cell BFGS relaxes each form and saddle to 0.01 eV/Å or for 110 steps, with a saddle kept from moving along its band. Any band still running 120 minutes into the search is stopped, and so is any relaxation at 180 minutes. Within one search, any second potential only recalculates the energies, with no atom moved, and its figures aren't given here.", "The remaining notes are on the crystal's structure and ground state.", "The crystal lies 59 meV per atom above another structure of this formula, a measured one (COD 9008997) in space group P6_3/mmc, whose strongest bonds, judged by their lengths, form layers."]}, "run_times": {"this_calculation": ["The learned potential PET-MAD, relaxations and nudged elastic bands for an interstitial's hops (55 atoms, at least 5 paths, minima and saddles relaxed again with 325 atoms): 38 min on 16 vCPUs (AMD EPYC).", "The learned potential PET-OMat, relaxations and nudged elastic bands for an interstitial's hops (55 atoms, at least 6 paths, minima and saddles relaxed again with 325 atoms): 27 min on 16 vCPUs (Intel Xeon).", "Together these used 17 vCPU-hours."]}}